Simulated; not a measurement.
{"formula": "Ag2Ti2P2S11", "space_group": "Pnma", "property": "spin–orbit splittings at the band edges", "method": {"name": "r²SCAN with spin–orbit coupling", "program": "dft", "known_error": "In our tests on 11 semiconductors with no atom heavier than tellurium, r²SCAN's split-off energies were typically 5% under the measured ones (in Carrier and Wei, arXiv:cond-mat/0403409), while its gaps are usually too narrow, and its spin splittings have had only one test against measurement (Sakano et al., arXiv:1205.3005)."}, "notes": ["The bands, and so the gap, were made self-consistent with spin–orbit coupling, with no atom moved.", "The crystal has an inversion, which with time reversal keeps every level twofold, so no band's spins are split.", "Coordinates of k are in the reciprocal axes of the conventional cell.", "The remaining notes are on the crystal's structure and ground state.", "r²SCAN+rVV10 puts Cu's and Ag's filled d levels too high, so such a compound's gap is typically 0.6 to 1.1 eV too narrow, and can close."], "structure": {"cell": {"a": 8.496, "b": 6.83, "c": 24.084}, "sites": [["Ag", "4c", 0.0997, 0.25, 0.1942], ["Ag", "4c", 0.1082, 0.25, 0.6928], ["Ti", "8d", 0.2446, 0.5044, 0.9218], ["P", "4c", 0.0012, 0.25, 0.847], ["P", "4c", 0.4954, 0.25, 0.1509], ["S", "4c", 0.1404, 0.25, 0.4842], ["S", "4c", 0.2394, 0.25, 0.343], ["S", "4c", 0.2448, 0.25, 0.8453], ["S", "4c", 0.259, 0.25, 0.9848], ["S", "4c", 0.3799, 0.25, 0.4824], ["S", "4c", 0.3872, 0.25, 0.2254], ["S", "4c", 0.3945, 0.25, 0.7272], ["S", "8d", 0.0399, 0.5035, 0.1068], ["S", "8d", 0.043, 0.0037, 0.6075]], "relaxed_in": "r²SCAN+rVV10", "starting_structure": "a calculated one from the Materials Project"}, "values": {"r²SCAN_gap_without_the_coupling_eV": 0.81, "r²SCAN_gap_with_the_coupling_eV": 0.8, "valence_top_at": "near k = (0.42, 0, 0)", "conduction_bottom_at": "Γ", "valence_spin_splitting_meV": 0, "valence_spin_splitting_coefficient_α_eV_Å": 0, "conduction_spin_splitting_meV": 0, "conduction_spin_splitting_coefficient_α_eV_Å": 0}, "ground_state": {"method": "r²SCAN+rVV10", "program": "dft", "energy_above_hull_meV_per_atom": 0, "magnetic_order": "none"}, "notes_on_the_results": {"notes": ["Without the coupling, neither edge is a threefold level that lies clear of the other bands, so no split-off energy is given."]}, "run_times": {"this_property": ["r²SCAN single point, 2 runs (68 atoms): 14 s (12 k-points) and 30 s (32 k-points) on 16 vCPUs (AMD EPYC).", "r²SCAN single point with band energies, 2 runs (68 atoms, 18 k-points): 36 s (bands at 22 k-points) and 59 s (bands at 48 k-points) on 16 vCPUs (AMD EPYC).", "r²SCAN+SOC single point with band energies (68 atoms, 12 k-points, with a search for the band edges over many further k-points): 78 s on 16 vCPUs (AMD EPYC).", "Together these used 58 vCPU-minutes."]}}